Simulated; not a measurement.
{"formula": "C5H4ClN2O2Rh", "space_group": "P2_1/c", "property": "electric field gradients and quadrupole couplings", "method": {"name": "r²SCAN+rVV10", "program": "dft", "known_error": "In our tests on 74 crystals, 83 quadrupole couplings of various elements lay typically 10% from the measured ones, and within 25% four times in five, though small ones can be far off."}, "notes": ["The gradients are for atoms at rest. Vzz is the tensor's principal value of largest size. A coupling is the size of eQVzz/h, for the isotope's tabulated quadrupole moment Q (Stone, IAEA, INDC(NDS)-0833, 2021). A site's number counts its element's sites in the structure's order.", "Our tests had no ²H, and no ¹⁴N in a molecule. Where water or a CH₃, NH₃ or NH₄ group turns, a measured coupling is an average, and can be far smaller."], "caution": "Some of these results are doubtful; see the notes after them.", "values": {"sites": {"Rh": {"Vzz_1e21_V_per_m2": -4.0, "asymmetry": 0.91}, "C1": {"Vzz_1e21_V_per_m2": -6.43, "asymmetry": 0.15}, "C2": {"Vzz_1e21_V_per_m2": -6.56, "asymmetry": 0.19}, "C3": {"Vzz_1e21_V_per_m2": -2.24, "asymmetry": 0.45}, "C4": {"Vzz_1e21_V_per_m2": -2.73, "asymmetry": 0.29}, "C5": {"Vzz_1e21_V_per_m2": 1.61, "asymmetry": 0.49}, "O1": {"Vzz_1e21_V_per_m2": 2.1, "asymmetry": 0.08, "isotope": "17O", "quadrupole_coupling_size_MHz": 1.3, "highest_NQR_line_MHz": 0.389}, "O2": {"Vzz_1e21_V_per_m2": 1.7, "asymmetry": 0.37, "isotope": "17O", "quadrupole_coupling_size_MHz": 1.05, "highest_NQR_line_MHz": 0.308}, "N1": {"Vzz_1e21_V_per_m2": 7.07, "asymmetry": 0.34, "isotope": "14N", "quadrupole_coupling_size_MHz": 3.49, "highest_NQR_line_MHz": 2.91}, "N2": {"Vzz_1e21_V_per_m2": 6.17, "asymmetry": 0.99, "isotope": "14N", "quadrupole_coupling_size_MHz": 3.05, "highest_NQR_line_MHz": 3.04}, "H1": {"Vzz_1e21_V_per_m2": 3.27, "asymmetry": 0.15, "isotope": "2H", "quadrupole_coupling_size_MHz": 0.226, "highest_NQR_line_MHz": 0.178}, "H2": {"Vzz_1e21_V_per_m2": 2.94, "asymmetry": 0.08, "isotope": "2H", "quadrupole_coupling_size_MHz": 0.203, "highest_NQR_line_MHz": 0.157}, "H3": {"Vzz_1e21_V_per_m2": 2.92, "asymmetry": 0.06, "isotope": "2H", "quadrupole_coupling_size_MHz": 0.202, "highest_NQR_line_MHz": 0.154}, "H4": {"Vzz_1e21_V_per_m2": 2.94, "asymmetry": 0.06, "isotope": "2H", "quadrupole_coupling_size_MHz": 0.203, "highest_NQR_line_MHz": 0.156}, "Cl": {"Vzz_1e21_V_per_m2": 13.9, "asymmetry": 0.12, "Vzz_axis": "towards a neighbouring Rh", "isotope": "35Cl", "quadrupole_coupling_size_MHz": 27.5, "highest_NQR_line_MHz": 13.8}}}, "structure": {"cell": {"a": 10.334, "b": 6.54, "c": 13.775, "beta": 124.98}, "sites": [["Rh", "4e", 0.0059, 0.109, 0.2394], ["C", "4e", 0.0889, 0.6024, 0.421], ["C", "4e", 0.2023, 0.1142, 0.2676], ["C", "4e", 0.3615, 0.6519, 0.3842], ["C", "4e", 0.3838, 0.594, 0.2368], ["C", "4e", 0.4716, 0.6404, 0.3564], ["O", "4e", 0.1497, 0.595, 0.5213], ["O", "4e", 0.3267, 0.1218, 0.2888], ["N", "4e", 0.2158, 0.6153, 0.2878], ["N", "4e", 0.2328, 0.58, 0.1996], ["H", "4e", 0.135, 0.5552, 0.1164], ["H", "4e", 0.3791, 0.6867, 0.4676], ["H", "4e", 0.4028, 0.166, 0.0854], ["H", "4e", 0.4167, 0.5697, 0.1764], ["Cl", "4e", 0.132, 0.1032, 0.4484]], "relaxed_in": "r²SCAN+rVV10", "starting_structure": "a measured one from the Crystallography Open Database"}, "ground_state": {"method": "r²SCAN+rVV10", "program": "dft", "energy_above_hull_meV_per_atom": 238, "magnetic_order": "none"}, "notes_on_the_results": {"notes": ["Among the atoms of Cl, Vzz lies along 2 different directions.", "By Löwdin's projections, Cl's p orbital along the axis of Vzz holds 1.71 electrons, and the two across it 1.94 each on average. These counts move charge from anions to cations, so they compare only between sites with like neighbours, and to about 0.03 electron. In our tests such counts followed large changes of a gradient, but not always those of about 10%.", "Where the asymmetry is near 1, Vzz's sign and axis say little.", "The remaining notes are on the crystal's structure and ground state.", "In our tests on crystals of molecules, so narrow a gap in r²SCAN+rVV10 was typically 25 to 40% narrower than HSE06's."]}, "run_times": {"this_property": ["r²SCAN+rVV10 single point with electric field gradients (60 atoms, 54 k-points): 41 s on 16 vCPUs (Intel Xeon).", "r²SCAN+rVV10 single point (60 atoms, 54 k-points): 49 s on 16 vCPUs (AMD EPYC).", "Together these used 24 vCPU-minutes."]}}